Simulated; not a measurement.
{"formula": "Rh2CoSb", "space_group": "I4/mmm", "property": "surface energy and work function", "of": {"face": "(1 1 2)", "termination": "Rh2CoSb, with Rh2CoSb at 2.23 Å beneath it as cut"}, "method": {"name": "r²SCAN on a slab", "program": "dft", "known_error": "In our r²SCAN tests on four faces of Fe and Ni, work functions were 0.25 to 1.0 eV too low, and Fe's mean surface energy matched measurement; other magnets' are untested."}, "notes": ["The slab was started in the crystal's magnetic order, and no other was tried at the face.", "The surface stress is rough: in our test on one face of a metal, it went from 0.8 to 1.9 N/m with the mesh and the thickness.", "The moments are sizes, for each element's outermost atoms, however deep those lie. Each is within a sphere whose radius is about 0.4 of its atom's shortest bond, so a change in that bond at the face changes the value by that alone.", "The cut breaks 15.3 Rh–Co (2.70 Å), 15.3 Rh–Sb (2.70 Å), 7.7 Co–Sb (2.85 Å) and 7.7 Rh–Rh (2.85 Å) bonds per nm², for the two new faces together.", "The slab is bare and stoichiometric. A learned potential (PET-OMat) chose its cut and starting positions, from which r²SCAN relaxed it. A reconstruction may have been missed, and no other thickness was tried.", "The values leave out spin–orbit coupling.", "The remaining notes are on the crystal's structure and ground state.", "r²SCAN puts the magnetic metals Cr, Fe and Co too low in energy beside many of their compounds, so one that has been made can seem unstable, most of all where that element is among its competing phases.", "r²SCAN can give a metal moments that are too large, or that the real one lacks, and can choose the wrong order."], "values": {"surface_energy_J_per_m2": 1.37, "work_function_eV": 4.59, "tensile_surface_stress_averaged_over_directions_N_per_m": 2.7, "outer_atoms_move_out_from_slab_middle_A": {"Rh": -0.15, "Sb": 0.15, "Co": 0.01}, "moment_within_spheres_of_topmost_atoms_μB": {"Co": 2.15}, "their_moment_within_spheres_in_the_crystal_μB": {"Co": 1.98}}, "structure": {"cell": {"a": 4.026, "c": 7.189}, "sites": [["Rh", "4d", 0, 0.5, 0.25], ["Co", "2a", 0, 0, 0], ["Sb", "2b", 0, 0, 0.5]], "relaxed_in": "r²SCAN", "starting_structure": "a calculated one from the Materials Cloud three-dimensional crystals database, as copied in the data set Massive Atomic Diversity", "slab": {"atoms": 20, "thickness_A": 11.2, "surface_cell": {"a": 4.58, "b": 5.69, "gamma": 90.0}}}, "ground_state": {"method": "r²SCAN", "program": "dft", "energy_above_hull_meV_per_atom": 46, "magnetic_order": "ferromagnetic"}, "run_times": {"this_property": ["The learned potential PET-OMat, first guess at the structure, which DFT may not use (4 atoms): 8 s on 4 vCPUs (AMD EPYC).", "The learned potential PET-OMat, screening and relaxations of candidate slabs, 3 runs (at most 96 atoms): from 19 s (1 face) to 2.1 min (13 faces) on 16 vCPUs, summing to 3.1 min.", "r²SCAN relaxation in a fixed cell, 4 runs (spin-polarised, cell with vacuum): from 59 s (12 atoms, 81 k-points, 5 steps) to 4.4 min (24 atoms, 40 k-points, 11 steps) on 16 vCPUs (AMD EPYC), summing to 7.5 min.", "r²SCAN single point, 6 runs (spin-polarised): from 46 s (8 atoms, 1,900 k-points) to 2.9 min (24 atoms, 96 k-points, cell with vacuum) on 16 vCPUs (AMD EPYC), summing to 8.8 min.", "r²SCAN single point, 2 runs (4 atoms, spin-polarised): 80 s (3,724 k-points) and 81 s (3,600 k-points) on 4 vCPUs (AMD EPYC).", "Together these used 5.4 vCPU-hours.", "These runs were for 4 cuts of its faces together."]}}